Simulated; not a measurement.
{"formula": "Sr5Ti2N6", "space_group": "C2/c", "property": "point defect", "of": {"defect": "La on Sr's site", "site": ["Sr", "8f", 0.1559, 0.3812, 0.7213]}, "method": {"name": "r²SCAN supercell at one k-point, searched from several starting structures in PBEsol, corrected for its size, and set against HSE06's band edges", "program": "VASP 6.6.1, with our DFT code for the band edges and the permittivity, and pydefect 0.10.1 for the correction"}, "notes": ["The remaining notes are on the crystal's structure and ground state.", "The gap in r²SCAN is typically 20 to 30% too narrow, by our tests."], "caution": "Some of these results are doubtful; see the notes after them.", "structure": {"cell": {"a": 10.581, "b": 6.826, "c": 13.593, "beta": 101.83}, "sites": [["Sr", "4e", 0, 0.1426, 0.25], ["Sr", "8f", 0.0402, 0.2371, 0.0012], ["Sr", "8f", 0.1559, 0.3812, 0.7213], ["Ti", "8f", 0.224, 0.3905, 0.4285], ["N", "8f", 0.0555, 0.4847, 0.3761], ["N", "8f", 0.1479, 0.0261, 0.6444], ["N", "8f", 0.2121, 0.1044, 0.4266]], "relaxed_in": "r²SCAN", "starting_structure": "a calculated one from the Materials Project"}, "values": {"host_band_gap_eV": 2.59, "stable_charges": [1, 0], "further_charges_may_be_stable": true, "transition_levels": [{"charges": "+1/0", "above_valence_band_eV": 2.23, "below_conduction_band_eV": 0.36, "kind": "electron localised at the defect"}], "formation_energy_with_fermi_level_at_valence_band_top_eV": {"+1": -1.48, "0": 0.75}, "formation_energy_with_fermi_level_in_mid_gap_eV": -0.19, "growth_for_these_energies": {"favours_the_defect": "most", "chemical_potentials_from_elements_at_0_K_eV": {"La": -1.48, "Sr": -0.23}, "in_equilibrium_with": ["the phases into which the crystal would decompose, in its place", "solid Sr₄TiN₄ from the Materials Project", "solid SrTiN₂ from the Materials Project", "solid LaN from our own calculations", "solid Sr₂N from the Materials Project"]}, "unpaired_electrons": {"+1": 0, "0": 1}, "capture_of_a_carrier": {"charge_before": 0, "captures": "hole", "zero_phonon_line_eV": 2.23, "relaxation_energy_eV": 0.45, "mean_phonon_energy_meV": 61, "huang_rhys_factor": 7.5, "classical_barrier_to_nonradiative_capture_eV": 1.74, "emission_peak_if_radiative_eV": 1.78, "emission_width_at_300_K_eV": 0.43}}, "ground_state": {"method": "r²SCAN", "program": "our DFT code", "energy_above_hull_meV_per_atom": 35, "magnetic_order": "none"}, "notes_on_the_results": {"notes": ["Charges from +1 to −1 were calculated, in a supercell of 78 atoms whose images lie 10.6 Å apart. There, at one mean-value k-point, away from Γ, VASP relaxed 13 defect structures with PBEsol, and then, with r²SCAN, the best at each charge that the defect held. A relaxation stops, often at its first step in the second functional, once it is predicted to gain under 4 meV more in the first or 8 meV in the second, and that gain is counted. One that runs out of steps may have up to 50 meV left. The size correction (after Kumagai and Oba) uses a static permittivity of 15.0 to 19.2 by axis. Of three sites it is on the one that is lowest at a charge of +1, by 0.10 and 0.13 eV in PBEsol. Its other charges were started only there, and on another site its levels may differ.", "Aligned by the mean electrostatic potential, HSE06's valence-band top lies 0.44 eV below r²SCAN's, and its conduction-band bottom 0.11 eV above r²SCAN's, whose gap is 2.04 eV with the supercell's settings. Unless it is said below, a deep level stays put while those edges move, so its depth changes by that edge's shift.", "At the level (+1/0) the electron is localised on and around one Ti (one with 4 N neighbours). Its energy is taken from the orbital that it fills, in the distorted cell with that orbital empty, since r²SCAN would spread it out, and moves with the conduction-band bottom from r²SCAN to HSE06. It isn't known whether the defect can turn negative, since no starting structure put a second electron into the first one's distortion.", "At a charge of +1, it has 5 N at 2.40 to 2.63 Å, where Sr had 5 N at 2.53 to 2.70 Å. At a charge of 0 the defect has the localised electron. 42% of its orbital is on one Ti, with 34% on another Ti and 8% on one La nearby. The first Ti's 4 bonds to N, of 1.89 to 1.96 Å, lengthen by between 0.01 and 0.07 Å.", "These energies put the crystal 20 meV per atom above its competing phases of other formulas, which is within the functional's error, so it is taken as level with them, which narrows the chemical potentials' range or fixes them.", "At a charge of 0 the defect can capture a hole from the valence-band top, which frees 2.23 eV. The atoms then move, by 2.1 amu^½ Å in mass-weighted distance, and give 0.45 eV to phonons, so the emission peaks at 1.78 eV. Of that relaxation, 0.19 eV is the correction for the cell's size, mostly for the ions' polarisation beyond it. The motion and its forces are only those within the cell. By the forces that set off that motion, the phonons' mean energy is 61 meV, and so the Huang–Rhys factor is 7.5. That makes the band 0.39 eV wide at half its height in the cold, and 0.43 eV at 300 K. The two states' parabolas cross 1.7 eV up, which is the classical barrier to capture without light. Any error in HSE06's gap passes into these energies. Stiff modes rule the phonons' mean energy, so the Huang–Rhys factor is a lower bound. In our tests in GaN, this method's emission peaks were 0.15 to 0.9 eV too low.", "Where La has a partly filled d or f shell, its levels are less sure, since r²SCAN misplaces such a shell. At a charge of −1 the extra electrons spread widely from each of the search's usual starting structures that settled in PBEsol, whose conduction band lies too low. So four distorted starting structures were relaxed again at a k-point where that band lies 0.16 eV higher. None gave a settled structure with those electrons localised in the gap. A DX centre isn't ruled out.", "N₂ is taken as no richer than at 1000 K and 1 bar, and all else is at 0 K. With the Fermi level less than 1.48 eV above the valence-band top its energy is below zero, so it would form until it had pushed the Fermi level back.", "Only the nearest neighbours are listed, so longer bonds may be left out. HSE06 often makes so wide a gap too narrow, by a few tenths of an eV or, in the widest, by over 2 eV, so levels may lie further from one edge or both than is given, and one just inside the true gap may be missed. The edges' error also passes into the formation energies of charged states, and of those with a shallow or localised carrier.", "The remaining notes are on the crystal's structure and ground state.", "The crystal lies 35 meV per atom above another structure of this formula, one built by analogy with a form of Ba₅Ti₂N₆, in space group P-1."], "on_the_method": {"known_error": "Twenty donors' levels were 0.15 eV from measured ones on average, but the seven deeper than 0.1 eV were 0.4 off and the worst 1.4; formation energies were 0.5 eV off for Schottky and Frenkel pairs, nearly all in halides, and a like calculation of neutral oxygen vacancies was 0.8 eV off."}}, "run_times": {"this_property": ["Our DFT code, r²SCAN single point (26 atoms, 24 k-points): 22 s on 4 vCPUs (Intel Xeon).", "Our DFT code, HSE06 single point with band energies (26 atoms, 30 k-points, bands at 1 k-point): 3.3 min on 32 vCPUs (Intel Xeon).", "Our DFT code, r²SCAN single point with band energies (26 atoms, 42 k-points, bands at 4 k-points): 16 s on 16 vCPUs (Intel Xeon).", "Our DFT code, r²SCAN DFPT Γ-point phonons, permittivity and Born charges with their ground state (26 atoms, 32 k-points, further k-points of its own for the field's response): 3.8 min on 16 vCPUs (Intel Xeon).", "pydefect, finite-size charge corrections, 22 runs: 1 to 6 s each on 4 vCPUs, summing to 57 s.", "Its runs, timed or not, include those on the perfect crystal, and any on an element, but not those behind its hull of competing phases."]}}